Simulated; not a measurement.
{"formula": "CsInBr4", "space_group": "Pnma", "property": "electric field gradients and quadrupole couplings", "method": {"name": "r²SCAN+rVV10", "program": "dft", "known_error": "In our tests on 74 crystals, 83 quadrupole couplings of various elements lay typically 10% from the measured ones, and within 25% four times in five, though small ones can be far off."}, "notes": ["The gradients are for atoms at rest. Vzz is the tensor's principal value of largest size. A coupling is the size of eQVzz/h, for the isotope's tabulated quadrupole moment Q (Stone, IAEA, INDC(NDS)-0833, 2021). A site's number counts its element's sites in the structure's order.", "Spin–orbit coupling is left out, which can move the gradients at and beside In. In our tests it moved some heavy elements' by next to nothing, and Bi's in Bi₂Se₃ by over half.", "The remaining notes are on the crystal's structure and ground state.", "The gap of a halide in r²SCAN+rVV10 is typically 25 to 35% too narrow, by our tests."], "caution": "The crystal's structure or ground state is in some doubt; see the notes after the results.", "structure": {"cell": {"a": 12.083, "b": 7.692, "c": 10.161}, "sites": [["Cs", "4c", 0.1831, 0.25, 0.2004], ["In", "4c", 0.0736, 0.25, 0.6878], ["Br", "4c", 0.2565, 0.25, 0.5698], ["Br", "4c", 0.4099, 0.25, 0.9645], ["Br", "8d", 0.0744, 0.5091, 0.8384]], "relaxed_in": "r²SCAN+rVV10", "starting_structure": "a guess, made by putting other elements into another crystal's structure, and relaxing or resizing it with learned potentials"}, "values": {"sites": {"Cs": {"Vzz_1e21_V_per_m2": -4.95, "asymmetry": 0.49, "isotope": "133Cs", "quadrupole_coupling_size_MHz": 0.411, "highest_NQR_line_MHz": 0.086}, "In": {"Vzz_1e21_V_per_m2": -0.98, "asymmetry": 0.49, "isotope": "115In", "quadrupole_coupling_size_MHz": 18.3, "highest_NQR_line_MHz": 2.99}, "Br1": {"Vzz_1e21_V_per_m2": 34.3, "asymmetry": 0.01, "Vzz_axis": "towards a neighbouring In", "isotope": "79Br", "quadrupole_coupling_size_MHz": 256, "highest_NQR_line_MHz": 128}, "Br2": {"Vzz_1e21_V_per_m2": 36.9, "asymmetry": 0.02, "Vzz_axis": "towards a neighbouring In", "isotope": "79Br", "quadrupole_coupling_size_MHz": 275, "highest_NQR_line_MHz": 138}, "Br3": {"Vzz_1e21_V_per_m2": 34.0, "asymmetry": 0.07, "Vzz_axis": "towards a neighbouring In", "isotope": "79Br", "quadrupole_coupling_size_MHz": 253, "highest_NQR_line_MHz": 127}}}, "ground_state": {"method": "r²SCAN+rVV10", "program": "dft", "energy_above_hull_meV_per_atom": 41, "magnetic_order": "none"}, "notes_on_the_results": {"notes": ["By Löwdin's projections, Br1's p orbital along the axis of Vzz holds 1.59 electrons, and the two across it 1.89 each on average; Br2's p orbital along the axis of Vzz holds 1.57 electrons, and the two across it 1.91 each on average; Br3's p orbital along the axis of Vzz holds 1.59 electrons, and the two across it 1.88 each on average. These counts move charge from anions to cations, so they compare only between sites with like neighbours, and to about 0.03 electron. In our tests such counts followed large changes of a gradient, but not always those of about 10%.", "The remaining notes are on the crystal's structure and ground state.", "The crystal's relaxation moved far from the starting structure.", "Another structure of this formula, one built by analogy with a form of CsTlBr₄, in space group P2_12_12_1, lies 18 meV per atom below the crystal."]}, "run_times": {"this_property": ["r²SCAN+rVV10 single point with electric field gradients (24 atoms, 54 k-points): 18 s on 16 vCPUs (Intel Xeon).", "r²SCAN+rVV10 single point (24 atoms, 54 k-points): 26 s on 16 vCPUs (Intel Xeon).", "Together these used 12 vCPU-minutes."]}}